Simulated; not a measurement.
{"formula": "MgCoGe2", "space_group": "Cmcm", "property": "orbital make-up of the electronic states", "method": {"name": "r²SCAN, with Löwdin's projections of the states", "program": "our DFT code", "known_error": "In our tests on 61 crystals, our DFT code and VASP agreed within 0.05 eV on a centre and 1 point on a share nine times in ten, but another choice of orbitals often changes a share by 10 to 60% of itself, and typically moves a centre by 0.1 eV, or by 0.3 for an early metal's d and 0.7 for a metal's p."}, "notes": ["Our DFT code projects the states on free atoms' orbitals, made orthogonal by Löwdin's method, and our own script averages over energy, so counts and shares are approximate.", "A shell's centre is the mean energy of the middle 80% of its filled states, over all its element's atoms, and its marks are the means around their 10% and 90% points. Its count includes its share of the bonds, so a formally empty shell has one too.", "Energies are from the Fermi level, and states are counted down to −12 eV, or −17 for Ge 4s and Ge 4p. A shell may have gaps between its marks, so its centre is a mean and needn't be a level. Weight in a distant band can pull a mark far out, and the centre too.", "Densities of states are of both spins, and are converged to about 5%, except beside narrow peaks and in dips. Those at the Fermi level are averaged over about 0.1 eV, so beside a steep edge they take in its tail.", "The rest of the states lies in shells that aren't named, such as most elements' outer s, or in no orbital, as between the atoms. Most metals' empty p shells aren't projected on, so their neighbours' counts and shares take in part of that weight.", "The remaining notes are on the crystal's structure and ground state.", "r²SCAN puts the magnetic metals Cr, Fe and Co too low in energy beside many of their compounds, so one that has been made can seem unstable, most of all where that element is among its competing phases."], "values": {"filled_shells": {"Co 3d": {"electrons_per_atom": 8.1, "centre_eV": -1.83, "lower_mark_eV": -3.5, "upper_mark_eV": -0.8}, "Ge 4s": {"electrons_per_atom": 1.5, "centre_eV": -8.88, "lower_mark_eV": -12.0, "upper_mark_eV": -3.4}, "Ge 4p": {"electrons_per_atom": 3.1, "centre_eV": -3.97, "lower_mark_eV": -8.7, "upper_mark_eV": -1.0}}, "states_at_the_fermi_level_per_eV_per_atom": 0.33, "mean_states_per_eV_per_atom_in_ranges_from_the_fermi_level": {"−1.5 to 0 eV": 0.61, "−0.3 to 0 eV": 0.36, "0 to 0.3 eV": 0.3, "0 to 1.5 eV": 0.32}, "shares_at_the_fermi_level_percent": {"Co 3d": 48, "Ge 4p": 35, "Ge 4s": 5, "the rest": 11}, "states_at_the_fermi_level_per_eV_per_atom_of_its_element": {"Co 3d": 0.65, "Ge 4s": 0.035, "Ge 4p": 0.24}}, "structure": {"cell": {"a": 3.641, "b": 9.208, "c": 7.182}, "sites": [["Mg", "4c", 0, 0.0626, 0.25], ["Co", "4c", 0, 0.7827, 0.25], ["Ge", "8f", 0, 0.3528, 0.0446]], "relaxed_in": "r²SCAN", "starting_structure": "a calculated one from the Alexandria database"}, "ground_state": {"method": "r²SCAN", "program": "our DFT code", "energy_above_hull_meV_per_atom": 63, "magnetic_order": "none"}, "notes_on_the_results": {"notes": ["Within 1.5 eV of the Fermi level the density of states, per eV and atom and averaged over about 0.1 eV, is highest (1.43) at the lower end of that range. Within 1.5 eV of the Fermi level it is lowest (0.29) at +0.45 eV."]}, "run_times": {"this_property": ["Our DFT code, r²SCAN single point with density of states (8 atoms, 605 k-points, 3,249-point k-mesh for the density of states): 26 s on 16 vCPUs (AMD EPYC)."]}}